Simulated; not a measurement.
{"formula": "RbBe2P3O10", "space_group": "C2/c", "property": "Seebeck coefficient against doping and temperature", "of": {"carriers": "holes"}, "method": {"name": "Boltzmann equation at a constant relaxation time, on r²SCAN's bands with spin–orbit coupling", "program": "The DFT code and BoltzTraP2 26.3.1", "known_error": "In our only tests with gaps over 1 eV in r²SCAN, on three oxides and TiCoSb, whose gaps reach 2.2 eV, it fell short of all 14 measured coefficients, typically by a third."}, "notes": ["BoltzTraP2 interpolated the bands from 121 k-points that symmetry leaves distinct, and misses further points near the edges by about 1 meV.", "Each mass is that of one parabolic band with as many holes and the same conductivity or Seebeck coefficient.", "The values without an axis are for grains of all orientations side by side. In so low a symmetry the axes are the conductivity's principal ones, which are found anew at each doping and temperature.", "While one sign of carrier conducts, the coefficient depends on how the relaxation time changes with energy, and not on its length. The second set of values has scattering in proportion to the density of states, which in doped crystals missed measurements by more, nearly always falling short, and sometimes had the wrong sign.", "Doping only moves the Fermi level in the static crystal's bands, which is crude at 10²¹ per cm³. Phonon drag and polarons are left out, and whether the crystal can be so doped or so heated isn't calculated.", "The remaining notes are on the crystal's structure and ground state.", "The gap in r²SCAN is typically 20 to 30% too narrow, by our tests."], "caution": "Some of these results are doubtful; see the notes after them.", "values": {"net_doping_per_cm3": [1e+18, 1e+19, 1e+20, 1e+21], "seebeck_coefficient_microvolt_per_K": {"300 K": [789, 590, 392, 190], "600 K": [799, 600, 401, 196], "900 K": [808, 610, 411, 206]}, "seebeck_coefficient_with_scattering_by_density_of_states_microvolt_per_K": {"300 K": [790, 591, 394, 200], "600 K": [812, 614, 415, 212], "900 K": [826, 627, 428, 226]}, "seebeck_coefficient_by_axis_microvolt_per_K": {"best conducting": {"300 K": [816, 617, 418, 216], "600 K": [812, 613, 414, 208], "900 K": [812, 614, 414, 209]}, "second": {"300 K": [760, 561, 362, 157], "600 K": [778, 580, 381, 175], "900 K": [791, 593, 394, 190]}, "third": {"300 K": [758, 559, 360, 151], "600 K": [776, 578, 379, 174], "900 K": [838, 640, 442, 249]}}, "conductivity_over_relaxation_time_1e18_per_ohm_m_s": {"300 K": [0.00091, 0.0091, 0.09, 0.82], "600 K": [0.00054, 0.0054, 0.054, 0.5], "900 K": [0.00039, 0.0039, 0.039, 0.36]}, "conductivity_over_relaxation_time_by_axis_1e18_per_ohm_m_s": {"best conducting": {"300 K": [0.0014, 0.014, 0.14, 1.4], "600 K": [0.001, 0.01, 0.099, 0.94], "900 K": [0.00076, 0.0076, 0.075, 0.71]}, "second": {"300 K": [0.001, 0.01, 0.1, 0.87], "600 K": [0.0005, 0.005, 0.05, 0.44], "900 K": [0.00034, 0.0034, 0.033, 0.3]}, "third": {"300 K": [0.00026, 0.0026, 0.025, 0.21], "600 K": [0.00012, 0.0012, 0.012, 0.1], "900 K": [8.7e-05, 0.00087, 0.0086, 0.078]}}, "fermi_level_below_the_valence_band_top_eV": {"300 K": [-0.2, -0.14, -0.08, -0.01], "600 K": [-0.43, -0.31, -0.19, -0.07], "900 K": [-0.67, -0.49, -0.31, -0.12]}, "conductivity_mass_in_electron_masses": {"300 K": [31, 31, 31, 34], "600 K": [52, 52, 52, 57], "900 K": [72, 72, 72, 78]}, "seebeck_mass_in_electron_masses": {"300 K": [9.8, 9.8, 9.7, 8.8], "600 K": [5.3, 5.3, 5.3, 4.6], "900 K": [3.8, 3.8, 3.8, 3.4]}, "highest_power_factor_over_relaxation_time_1e10_W_per_m_K2_s": {"300 K": 3.0, "600 K": 1.9, "900 K": 1.5}, "doping_at_that_power_factor_per_cm3": {"300 K": 9e+20, "600 K": 9e+20, "900 K": 1e+21}, "seebeck_coefficient_at_that_power_factor_microvolt_per_K": {"300 K": 203, "600 K": 203, "900 K": 206}, "gap_of_these_bands_eV": 6.43}, "structure": {"cell": {"a": 12.213, "b": 8.715, "c": 8.956, "beta": 117.4}, "sites": [["Rb", "4e", 0, 0.2001, 0.25], ["Be", "8f", 0.2438, 0.0438, 0.0623], ["P", "4e", 0, 0.6188, 0.25], ["P", "8f", 0.1828, 0.1849, 0.7467], ["O", "8f", 0.0486, 0.2709, 0.6523], ["O", "8f", 0.106, 0.4727, 0.8763], ["O", "8f", 0.1707, 0.0675, 0.8625], ["O", "8f", 0.1955, 0.115, 0.6018], ["O", "8f", 0.2246, 0.1893, 0.1629]], "relaxed_in": "r²SCAN", "starting_structure": "a measured one from the Crystallography Open Database"}, "ground_state": {"method": "r²SCAN", "program": "dft", "energy_above_hull_meV_per_atom": 0, "magnetic_order": "none"}, "notes_on_the_results": {"notes": ["The holes are so heavy that they may hop rather than move in bands, which the calculation assumes.", "The bands have a gap of 6.43 eV, against a gap of 6.43 eV without spin–orbit coupling.", "Within 0.3 eV of their top, the valence bands have maxima at the zone-boundary point k = (1, 0, 0) (one valley) and at the zone-boundary point k = (0, 0, 0.5) (one valley, 0.01 eV lower). Here k is in the reciprocal axes of the conventional cell. Valleys with a barrier of under 15 meV between them count as one.", "The highest power factor is sought among the dopings of 10¹⁷ to 10²¹ per cm³ that give the coefficient the carriers' own sign, and leave the Fermi level within 0.5 eV of the gap. At 900 K it is still rising at one of those limits."]}, "run_times": {"this_property": ["r²SCAN+SOC single point with band energies, 3 runs (32 atoms, 3×3×3 k-mesh): from 28 s (bands at 33 k-points) to 61 s (bands at 86 k-points) on 16 vCPUs (AMD EPYC), summing to 2.1 min.", "BoltzTraP2, band interpolation and Boltzmann transport (32 atoms, 14 bands, 121 irreducible k-points): 4 s on 4 vCPUs (AMD EPYC).", "BoltzTraP2, band interpolation and search for valleys (32 atoms, 14 bands, 121 irreducible k-points): 2 s on 4 vCPUs (AMD EPYC).", "Together these used 35 vCPU-minutes."]}}